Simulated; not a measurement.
{"formula": "BaReH9", "space_group": "P6_3/mmc", "property": "band gap under pressure", "method": {"name": "r²SCAN, from cells of slightly less and more volume with the shape and atoms relaxed, at 0 K", "program": "dft", "known_error": "In our tests of r²SCAN on nine mostly stiff crystals without moments, the gap's dE/d ln V was on average 1.0 eV from the measured one and its dE/dP 7 meV per GPa, though a soft crystal's error per GPa can be many times that."}, "notes": ["The slopes leave out spin–orbit coupling, which can change them.", "The remaining notes are on the crystal's structure and ground state.", "The gap in r²SCAN is typically 20 to 30% too narrow, by our tests.", "With spin–orbit coupling a gap in r²SCAN is usually too narrow, so it needn't be nearer the real one than the gap without."], "values": {"gap_slope_with_pressure_meV_per_GPa": -38.9, "gap_slope_with_log_volume_eV": 1.3, "least_direct_gap_slope_with_log_volume_eV": 1.3, "hydrostatic_bulk_modulus_GPa": 33.5}, "structure": {"cell": {"a": 5.202, "c": 9.664}, "sites": [["Ba", "2a", 0, 0, 0], ["Re", "2c", "1/3", "2/3", 0.25], ["H", "6h", 0.1493, 0.2986, 0.25], ["H", "12k", 0.4672, 0.9344, 0.1262]], "relaxed_in": "r²SCAN", "starting_structure": "a calculated one from the Materials Project"}, "measured": ["The measured bulk modulus is 23.9 ± 1 GPa, from a fit up to 32.9 GPa, at room temperature, by x-ray diffraction under pressure, on a powder (Wanene, thesis, 2011).", "A bulk modulus that is fitted to volumes under pressure depends on how fast the fit lets it rise with pressure, and can be off by several per cent. At room temperature it also tends to lie below its value at 0 K."], "ground_state": {"method": "r²SCAN", "program": "dft", "energy_above_hull_meV_per_atom": 0, "band_gap_eV": 4.32, "band_gap_with_spin_orbit_eV": 4.07, "magnetic_order": "none"}, "notes_on_the_results": {"notes": ["With 2% less and more volume (steps of 0.02 in ln V), and the shape and atoms relaxed, the pressure changes by +0.70 and −0.64 GPa, which is a bulk modulus of 33.5 GPa. Each 1% of volume changes a by 0.41% and c by 0.19%.", "The r²SCAN gap changes by −28 meV when squeezed and by +24 meV when stretched, so dE/d ln V is 1.30 eV and dE/dP is −38.9 meV per GPa.", "The gap stays direct, so the least direct gap has nearly the same slope."]}, "run_times": {"this_property": ["r²SCAN relaxation in a fixed cell, 5 runs (22 atoms, 196 k-points): from 6 s (1 step) to 9 s (4 steps) on 16 vCPUs (AMD EPYC), summing to 39 s.", "r²SCAN single point with band energies, 3 runs (22 atoms, 75 k-points, bands at 26 k-points): 8 to 11 s each on 4 vCPUs (AMD EPYC), summing to 28 s.", "Together these used 12 vCPU-minutes."]}}